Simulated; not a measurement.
{"material": "CuAl₂ on β-Ga₂O₃(100)", "family": "contacts to zinc oxide and gallium oxide", "design": {"semiconductor": "beta-Ga2O3", "face": "(100)", "contact": "CuAl2"}, "name": "CuAl₂ on β-Ga₂O₃(100)", "semiconductor": "beta-Ga2O3", "semiconductor_face": "(100)", "contact": "CuAl2", "contact_structure": "relaxed from COD 9012196", "contact_space_group": "I4/mcm", "spin": "none, so any magnetic order is left out", "terminating_element": null, "segregated_element": null, "method": "Periodic cells of alternating semiconductor and contact, each with two interfaces and its own orientation of the contact, which takes the strain. The learned potential PET-MAD chose each cell's endings and arrangement. The DFT code then relaxed all but the semiconductor's middle in r²SCAN (PAW, 480 eV). A barrier joins r²SCAN's Fermi level to the bulk's HSE06 band edges through the electrostatic potential in that middle. It and the interface energy are means of the cell's two interfaces. The interface energy is against the bulk semiconductor and the strained contact, whose strain energy is the learned potential's, at the chemical potentials given, and against the pure element for any added atoms. A relaxation has settled once its forces are under 0.12 eV/Å and the next step promises under 0.03 eV, or once they are under 0.35 eV/Å and two steps have gained under 0.03 eV.", "check_against_measurements": {"summary": "This method failed its comparison with measurements on such contacts. Against published electron barriers of 28 contacts on ZnO and β-Ga₂O₃, it was 0.57 eV off (root mean square), and 0.28 eV too low on average. The difference between two contacts was 0.75 eV off, which is worse than the 0.25 eV of predicting none, as it makes barriers vary with the metal far more than measured ones do. Compounds and interface energies are unchecked. That comparison came before the search was made to favour stoichiometric faces, and a rerun of most of its cases was still worse than predicting none. The calculated gaps of ZnO and β-Ga₂O₃ are only 2.50 and 4.19 eV, against a measured 3.35 (as quoted in Allen's thesis, University of Canterbury, 2008) and 4.88 (as quoted by Mock et al., Physical Review B 96, 245205, 2017), so hole barriers are probably too low. So these values are this method's, and aren't known to be a real contact's.", "properties": {}}, "notes": ["every interface is clean and at 0 K; the search lets the outer 3 to 4 Å of each crystal mix, which for a reactive metal can take up most or all of the contact, as that may be only 11 Å thick", "the search is short and can miss the lowest arrangement, and the barriers have no image lowering or band bending", "the k-mesh is shifted to leave out the zone's centre, so states at a band's very edge aren't sampled; a negative barrier means that the Fermi level lies in the band, and its size is rough"], "caution": "Some of these results are doubtful; see the notes after them.", "electron_barrier_eV": 0.09, "hole_barrier_eV": 4.1, "hse06_band_gap_eV": 4.19, "interface_energy_J_per_m2": -5.56, "values_are": "means over the cells", "cells_without_a_result": 0, "barrier_standard_error_eV": 0.27, "barrier_standard_error_is": "from the 0.27 eV by which such a contact's cells usually scatter", "chemical_potentials_against_the_elements_eV": {"Ga": -2.61, "O": -1.74, "Cu": -0.24, "Al": -0.12}, "cells": [{"contact_face": "(001)", "contact_strains_percent": [1.3, -3.2], "area_angstrom2": 35.3, "formula": "Al20Cu10Ga32O58", "electron_barrier_eV": 0.09, "hole_barrier_eV": 4.1, "interface_energy_J_per_m2": -5.56, "rough_electron_barriers_at_the_semiconductors_upper_and_lower_faces_from_the_field_in_its_middle_eV": [0.02, 0.16], "k_mesh": [6, 4, 1], "largest_force_eV_per_angstrom": 0.109, "relaxation_settled": true, "thickest_mixed_layer_angstrom": 1.9, "contact_atoms": 30, "contact_atoms_over_3.6_angstrom_from_the_semiconductors": 11, "structure_from_the_learned_potential": {"lattice_angstrom": [[0.0, 5.808, 0.0], [-6.077, 0.0, 0.0], [-2.25, -0.338, 39.292]], "species": ["Cu", "Cu", "Cu", "Al", "Al", "O", "O", "Al", "O", "O", "Al", "O", "O", "O", "O", "O", "Ga", "Ga", "Ga", "Ga", "O", "O", "O", "O", "Ga", "Ga", "Ga", "Ga", "O", "O", "O", "O", "O", "O", "O", "O", "Ga", "Ga", "Ga", "Ga", "O", "O", "O", "O", "Ga", "Ga", "Ga", "Ga", "O", "O", "O", "O", "O", "O", "O", "O", "Ga", "Ga", "Ga", "Ga", "O", "O", "O", "O", "Ga", "Ga", "Ga", "Ga", "O", "O", "O", "O", "O", "O", "O", "O", "Ga", "Ga", "Ga", "Ga", "O", "O", "O", "O", "Ga", "Ga", "Ga", "Ga", "O", "O", "O", "O", "Al", "O", "O", "O", "O", "Al", "Al", "Al", "O", "Cu", "Cu", "Cu", "Al", "Al", "Al", "Al", "Cu", "Cu", "Al", "Al", "Al", "Al", "Cu", "Cu", "Al", "Al", "Al", "Al"], "cartesian_positions_angstrom": [[-5.267, 4.654, -16.573], [-1.94, 1.699, -16.492], [-3.031, 5.19, -15.738], [-5.902, 3.093, -14.804], [-5.931, 0.303, -14.741], [-1.133, 1.735, -14.634], [-4.782, 1.716, -14.369], [-2.984, 1.622, -13.978], [-0.362, 4.553, -13.805], [-2.873, 5.712, -13.681], [-1.925, 4.493, -12.901], [-2.819, 2.983, -12.896], [-1.542, 4.438, -11.156], [-4.572, 1.528, -11.027], [-4.617, 4.113, -10.985], [-1.45, 1.727, -10.96], [-3.102, 2.808, -10.898], [-5.991, 2.817, -10.678], [-4.563, 5.73, -10.062], [-1.51, 0.115, -10.004], [-3.046, 0.042, -9.032], [-6.068, 0.032, -9.01], [-3.034, 2.919, -8.949], [-0.004, 2.926, -8.83], [-4.524, 2.933, -7.831], [-1.552, 2.939, -7.827], [-3.04, 5.762, -7.04], [-6.075, 5.745, -7.04], [-4.545, 4.55, -6.996], [-1.53, 4.553, -6.991], [-1.528, 1.34, -6.904], [-4.548, 1.342, -6.898], [-3.038, 0.157, -5.059], [0.001, 0.153, -5.07], [-3.038, 2.77, -4.931], [0.0, 2.77, -4.931], [-1.519, 1.561, -4.864], [-4.557, 1.561, -4.864], [-3.038, 4.38, -4.054], [0.0, 4.38, -4.054], [-1.519, 4.423, -3.02], [-4.557, 4.423, -3.02], [-1.519, 1.426, -2.931], [-4.557, 1.426, -2.931], [0.0, 1.469, -1.897], [-3.038, 1.469, -1.897], [-1.519, 4.288, -1.087], [-4.557, 4.288, -1.087], [0.0, 3.079, -1.02], [-3.038, 3.079, -1.02], [0.0, 5.69, -0.913], [-3.038, 5.69, -0.913], [-1.519, 4.504, 0.913], [-4.557, 4.504, 0.913], [-1.519, 1.308, 1.02], [-4.557, 1.308, 1.02], [0.0, 0.099, 1.087], [-3.038, 0.099, 1.087], [-1.519, 2.918, 1.897], [-4.557, 2.918, 1.897], [0.0, 2.961, 2.931], [-3.038, 2.961, 2.931], [0.0, 5.772, 3.02], [-3.038, 5.772, 3.02], [-4.557, 0.006, 4.054], [-1.519, 0.006, 4.054], [0.0, 2.826, 4.864], [-3.038, 2.826, 4.864], [-4.557, 1.616, 4.931], [-1.519, 1.616, 4.931], [-4.552, 4.238, 5.078], [-1.524, 4.238, 5.078], [-6.077, 3.047, 6.903], [-3.039, 3.048, 6.921], [-6.076, 5.658, 7.026], [-3.04, 5.661, 7.066], [-1.518, 4.454, 7.031], [-4.559, 4.452, 7.031], [-6.073, 1.468, 7.865], [-3.051, 1.477, 7.902], [-1.508, 1.497, 8.955], [-4.579, 1.5, 8.975], [-1.497, 4.315, 9.001], [-4.565, 4.312, 8.997], [-3.03, 4.337, 9.963], [-6.066, 4.394, 10.012], [-1.48, 1.392, 10.848], [-4.615, 1.425, 10.903], [-3.042, 2.73, 10.924], [-0.001, 0.173, 10.979], [-3.056, 0.071, 11.016], [0.02, 2.919, 11.229], [-3.058, 2.892, 12.763], [-1.71, 1.491, 12.795], [-4.225, 1.451, 12.87], [-1.802, 4.251, 12.786], [-4.362, 4.245, 12.937], [-3.161, 5.676, 12.929], [-0.061, 3.737, 12.985], [-1.103, 1.003, 14.403], [-2.65, 0.087, 14.691], [-5.545, 5.158, 15.265], [-6.782, 3.16, 15.429], [-4.823, 1.68, 15.33], [-6.513, 0.854, 17.033], [-5.018, 3.636, 17.056], [-2.627, 2.573, 16.588], [-3.103, 5.417, 16.355], [-4.291, 1.39, 17.882], [-1.24, 4.366, 17.772], [-3.28, 3.426, 19.156], [-2.267, 0.536, 19.051], [-5.286, 5.262, 19.254], [-6.315, 2.37, 19.248], [-1.282, 4.375, 20.287], [-4.238, 1.444, 20.392], [-6.245, 0.41, 21.692], [-5.528, 3.186, 21.754], [-2.175, 2.323, 21.494], [-3.395, 5.153, 21.557]]}, "structure_relaxed_in_r2scan": {"lattice_angstrom": [[0.0, 5.808, 0.0], [-6.077, 0.0, 0.0], [-2.326, -0.354, 39.177]], "species": ["Cu", "Cu", "Cu", "Al", "Al", "O", "O", "Al", "O", "O", "Al", "O", "O", "O", "O", "O", "Ga", "Ga", "Ga", "Ga", "O", "O", "O", "O", "Ga", "Ga", "Ga", "Ga", "O", "O", "O", "O", "O", "O", "O", "O", "Ga", "Ga", "Ga", "Ga", "O", "O", "O", "O", "Ga", "Ga", "Ga", "Ga", "O", "O", "O", "O", "O", "O", "O", "O", "Ga", "Ga", "Ga", "Ga", "O", "O", "O", "O", "Ga", "Ga", "Ga", "Ga", "O", "O", "O", "O", "O", "O", "O", "O", "Ga", "Ga", "Ga", "Ga", "O", "O", "O", "O", "Ga", "Ga", "Ga", "Ga", "O", "O", "O", "O", "Al", "O", "O", "O", "O", "Al", "Al", "Al", "O", "Cu", "Cu", "Cu", "Al", "Al", "Al", "Al", "Cu", "Cu", "Al", "Al", "Al", "Al", "Cu", "Cu", "Al", "Al", "Al", "Al"], "cartesian_positions_angstrom": [[-5.139, 4.631, -16.505], [-1.969, 1.726, -16.467], [-2.889, 5.267, -15.788], [-5.874, 3.09, -14.794], [-5.95, 0.319, -14.76], [-1.135, 1.776, -14.556], [-4.791, 1.704, -14.283], [-2.979, 1.624, -13.998], [-0.353, 4.545, -13.769], [-2.848, 5.757, -13.545], [-1.908, 4.486, -12.904], [-2.825, 2.982, -12.849], [-1.488, 4.395, -11.118], [-4.619, 1.559, -10.96], [-4.613, 4.125, -10.922], [-1.471, 1.721, -10.896], [-3.129, 2.792, -10.943], [-6.044, 2.874, -10.69], [-4.57, 5.753, -10.06], [-1.507, 0.098, -10.009], [-3.044, 0.029, -9.01], [-6.074, 0.022, -8.975], [-3.042, 2.912, -8.93], [-0.018, 2.926, -8.814], [-4.534, 2.934, -7.85], [-1.564, 2.937, -7.836], [-3.044, 5.754, -7.05], [-6.079, 5.735, -7.043], [-4.55, 4.539, -6.957], [-1.536, 4.541, -6.95], [-1.533, 1.338, -6.874], [-4.552, 1.341, -6.874], [-3.042, 0.164, -5.031], [-0.001, 0.161, -5.041], [-3.038, 2.77, -4.931], [0.0, 2.77, -4.931], [-1.519, 1.561, -4.864], [-4.557, 1.561, -4.864], [-3.038, 4.38, -4.054], [0.0, 4.38, -4.054], [-1.519, 4.423, -3.02], [-4.557, 4.423, -3.02], [-1.519, 1.426, -2.931], [-4.557, 1.426, -2.931], [0.0, 1.469, -1.897], [-3.038, 1.469, -1.897], [-1.519, 4.288, -1.087], [-4.557, 4.288, -1.087], [0.0, 3.079, -1.02], [-3.038, 3.079, -1.02], [0.0, 5.69, -0.913], [-3.038, 5.69, -0.913], [-1.519, 4.504, 0.913], [-4.557, 4.504, 0.913], [-1.519, 1.308, 1.02], [-4.557, 1.308, 1.02], [0.0, 0.099, 1.087], [-3.038, 0.099, 1.087], [-1.519, 2.918, 1.897], [-4.557, 2.918, 1.897], [0.0, 2.961, 2.931], [-3.038, 2.961, 2.931], [0.0, 5.772, 3.02], [-3.038, 5.772, 3.02], [-4.557, 0.006, 4.054], [-1.519, 0.006, 4.054], [0.0, 2.826, 4.864], [-3.038, 2.826, 4.864], [-4.557, 1.616, 4.931], [-1.519, 1.616, 4.931], [-4.55, 4.228, 5.039], [-1.52, 4.229, 5.039], [-6.071, 3.04, 6.865], [-3.033, 3.042, 6.878], [-6.067, 5.662, 6.964], [-3.03, 5.668, 7.0], [-1.51, 4.453, 7.04], [-4.55, 4.451, 7.042], [-6.064, 1.456, 7.866], [-3.041, 1.468, 7.903], [-1.5, 1.492, 8.918], [-4.567, 1.495, 8.934], [-1.485, 4.315, 8.967], [-4.549, 4.316, 8.969], [-3.013, 4.329, 9.977], [-6.055, 4.364, 10.02], [-1.456, 1.405, 10.86], [-4.603, 1.43, 10.92], [-3.021, 2.718, 10.889], [0.015, 0.175, 10.898], [-3.04, 0.086, 10.952], [0.026, 2.879, 11.169], [-3.033, 2.886, 12.774], [-1.708, 1.451, 12.77], [-4.204, 1.434, 12.813], [-1.781, 4.258, 12.691], [-4.33, 4.235, 12.863], [-3.127, 5.672, 12.91], [-0.043, 3.836, 13.082], [-1.123, 1.046, 14.436], [-2.632, 0.054, 14.646], [-5.632, 5.205, 15.382], [-6.825, 3.19, 15.428], [-4.826, 1.652, 15.406], [-6.61, 0.93, 17.085], [-5.052, 3.624, 17.093], [-2.699, 2.601, 16.535], [-3.15, 5.412, 16.298], [-4.323, 1.347, 17.834], [-1.272, 4.367, 17.708], [-3.301, 3.406, 19.13], [-2.314, 0.511, 19.04], [-5.297, 5.225, 19.23], [-6.394, 2.332, 19.256], [-1.314, 4.353, 20.238], [-4.274, 1.415, 20.301], [-6.325, 0.43, 21.576], [-5.439, 3.264, 21.572], [-2.24, 2.314, 21.463], [-3.321, 5.228, 21.536]]}}], "notes_on_the_results": {"known_limit": "This design's search didn't favour stoichiometric faces.", "notes": ["in cell 1 one or more of the contact's atoms have at least four O neighbours, as in their oxide, which the mixed layer's thickness can miss; the barrier is that of this reacted interface", "in cell 1 the two interfaces together hold much more O than the semiconductor's formula gives, as the search could add and remove atoms; a real contact with less O to draw on could have another barrier", "the chemical potentials given are in the middle of the range that the two crystals allow; the search could add or remove atoms at those, as if from a reservoir, and the interface energy includes what that gained; had the two crystals been their only source, with pure elements left over, the same cells would give about −1.6 J/m², or less if those elements reacted in turn", "at electron barriers under 0.31 eV the Fermi level is inside r²SCAN's own conduction band, whose electrons may hold the barrier up", "in its cell the two crystals have mixed, so the interface isn't abrupt: the barrier there is that of the mixed layer found, and not of the contact's own crystal and face, and the interface energy includes the heat of that reaction, as far as this thin cell and short search let it go", "the valence edge is the highest level on the k-mesh, without spin–orbit coupling, so the gap and the hole barrier may be a little over this method's converged values"]}, "run_times": ["structure search with the learned potential PET-MAD, 4 runs (120 to 244 atoms): 912 to 1,599 s each on 16 vCPUs (AMD EPYC).", "r²SCAN relaxation (120 atoms): 60 s on 16 vCPUs (AMD EPYC).", "r²SCAN single point (120 atoms): 536 s on 16 vCPUs (Intel Xeon)."]}